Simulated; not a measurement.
{"step": "CH3OH* → CH3O* + H*", "covered_by": "acac*, 3 in the cell, or 1.8 a nm²", "abbreviations": {"acac": "acetylacetonate, C5H7O2"}, "face": "Mo(321)", "about": "Part of a network of reactions for the thermal atomic layer deposition of Mo on itself. The slab was cut from the crystal at rev-vdW-DF2's lattice (a = 3.149 Å), and is 8.2 Å thick, with its lowest 45% of atoms held. It has narrow (110) terraces, between close-packed steps. In rev-vdW-DF2's tests of this slab with Cl, CO and an adatom, a finer k-mesh than the energies' moved an energy of adsorption by up to 0.02 eV (0.9%), a wider cell (where the site was the same) by 0.010 eV (0.5%), and more held layers by 0.007 eV (0.4%), where the percentages are of those energies' mean size.", "method": "Plane-wave PAW DFT in our DFT code. rev-vdW-DF2 made the structures and vibrations, from starts that learned potentials proposed, and r²SCAN+rVV10, optB88-vdW and RPBE are single points on those structures. optB88-vdW is close kin to rev-vdW-DF2, so their agreement shows little. RPBE has no dispersion, so it binds large fragments too weakly, to the slab and to each other. A star marks what is adsorbed. Energies are electronic, with no zero-point energy unless they say so. PET-MAD ran with D3 dispersion. The slab is Mo99, with its lowest 45 atoms held, in a cell of 1.67 nm² by 27.5 Å, with a dipole correction. Its k-mesh is 2×2 shifted for structures and 2×2 shifted for energies, which are extrapolated from a Gaussian smearing of 0.2 eV. Each energy had a search for lower electronic states. rev-vdW-DF2's also tested for a magnet, and the other methods have spin only where it found one. In a bond or a structure the slab's atoms are marked (s) and the layer's (l), and z is from the slab's highest atom under the layer alone. Atoms count as bonded within 1.22 times the sum of their covalent radii plus 0.1 Å, and hollows of different stacking aren't told apart. Wavenumbers are with the slab held still, so by the reduced mass the stretch of a bond to one of its atoms is too low, by up to about half where that atom is much the lighter. The layer is held still too, so the stretch of a heavy atom's bond to one of its light atoms can be several times too low. The layer's copies are spectators, and whatever the equation names is added to them. Every structure has that same count, which stay whole on the slab but are arranged anew, and its energy is taken against the layer alone, as its own search arranged it, which needn't be the lowest way. What is added can squeeze the spectators into the rest of a small cell, which can cost more than on a wide face at this coverage. Only a metal atom that is added, bare or in a complex, may bond to spectators, and not if one of its ligands is their like. Any other bond to one counts as another species, and so as another step. Whether such a layer would form, or last at a process's temperature, isn't tested here. Each reactant and product is at its lowest found, in a cell of its own with the whole layer.", "the_layer_alone_in_rev-vdW-DF2": {"copies_by_their_bonds": {"C to 1 Mo; C to 2 Mo (×2); O to 2 Mo (×2)": 2, "O to 2 Mo (×2)": 1}}, "search": "The learned potential PET-MAD began 18 scans and 40 guesses with the bonds half made, tried tops in 112 further arrangements of the spectators, and refined the lowest. DFT tried 3 of its lowest paths, and a lower one may exist. Moves between sites, of the spectators too, are taken to be faster than the step.", "known_errors": ["Against 15 barriers of small molecules on Ru, Rh, Ir and NiAl, derived from measurements (three are those of functionals that match molecular beams, one of them RPBE), the mean absolute error was 0.41 eV (46% of the mean size) in rev-vdW-DF2, 0.50 (55%) in r²SCAN+rVV10, 0.35 (39%) in optB88-vdW and 0.16 (18%) in RPBE. On average rev-vdW-DF2 put the 7 from the gas 0.56 eV (77%) too low, the 5 splittings on the surface 0.29 eV (31%) too low and the 3 recombinations 0.28 eV (22%) too high. In rev-vdW-DF2, 29 differences between them of over 0.2 eV (0.87 on average) were 58% off, and 86% had the right sign. So rev-vdW-DF2 missed our pass mark (0.2 eV and 25%, with differences under 50% off and 85% right in sign). RPBE met it. Trends between faces are barely tested. No measured case had a halogen, a precursor or a large ligand, or was on Mo or a silicide.", "That check is of clean faces. Among spectators only two values were checked, water's binding among O on Ru and CO's barrier to burning among O on Rh (with 0.44 of a layer, against the measured 0.5), and the mean absolute error was 0.18 eV (20% of the mean size) in rev-vdW-DF2, 0.33 (37%) in r²SCAN+rVV10, 0.18 (21%) in optB88-vdW and 0.27 (30%) in RPBE. These are too few for a pass.", "A lower arrangement may exist. A fragment that is no step's reactant has seldom had such a start.", "Of 161 random states and tops on covered faces, a search twice as long from another seed found one lower by over 0.1 eV for 29 (18%), by 1.12 eV at most, and only a higher one for 25. It found one for 1 of the 2 that had none.", "In 14 random cases with no spin in the narrower cells, VASP's r²SCAN+rVV10 gave the saddles' heights over their two ends within 0.008 eV of this program's on average (1.0% of their mean size), and 0.04 eV at worst."], "outcome": "The top is a saddle that was converged on DFT's forces, with a negative curvature along its mode. DFT relaxations from its two sides gave the structures before and after it. Those could stop at 0.05 eV/Å, so either may be a shelf and no true minimum.", "top_above_the_reactants_eV": {"covered": {"rev-vdW-DF2": 0.33, "r²SCAN+rVV10": 0.31, "optB88-vdW": 0.53, "RPBE": 1.03, "range": "0.72 eV, 131% of their mean size (0.22 eV without RPBE)"}, "clean": {"rev-vdW-DF2": 0.3, "r²SCAN+rVV10": 0.37, "optB88-vdW": 0.32, "RPBE": 0.43}}, "top_above_the_free_molecule_eV": {"covered": {"rev-vdW-DF2": -0.75, "r²SCAN+rVV10": -0.93, "optB88-vdW": -0.59, "RPBE": 0.61, "range": "1.54 eV, 214% of their mean size (0.34 eV without RPBE)", "signs": "differ, but only by RPBE's"}, "clean": {"rev-vdW-DF2": -0.74, "r²SCAN+rVV10": -0.83, "optB88-vdW": -0.73, "RPBE": -0.03}}, "top_above_the_products_eV": {"covered": {"rev-vdW-DF2": 2.21, "r²SCAN+rVV10": 2.38, "optB88-vdW": 2.27, "RPBE": 2.35, "range": "0.17 eV, 7% of their mean size (0.17 eV without RPBE)"}, "clean": {"rev-vdW-DF2": 2.03, "r²SCAN+rVV10": 2.23, "optB88-vdW": 2.09, "RPBE": 2.12}}, "reaction_energy_eV": {"covered": {"rev-vdW-DF2": -1.88, "r²SCAN+rVV10": -2.06, "optB88-vdW": -1.74, "RPBE": -1.32, "range": "0.74 eV, 42% of their mean size (0.32 eV without RPBE)", "signs": "agree"}, "clean": {"rev-vdW-DF2": -1.73, "r²SCAN+rVV10": -1.87, "optB88-vdW": -1.78, "RPBE": -1.7}}, "rise_of_the_top_from_the_clean_face_eV": {"rev-vdW-DF2": -0.01, "r²SCAN+rVV10": -0.1, "optB88-vdW": 0.14, "RPBE": 0.63, "range": "0.73 eV, 332% of their mean size (0.24 eV without RPBE)", "signs": "differ"}, "rates": {"about": "By transition-state theory, at kT/h over the highest in free energy of the top and the two sides, with no tunnelling, diffusion or count of equivalent paths. Where two fragments meet, a constant is per site, and is to be multiplied by both coverages. The adsorbate's atoms vibrate harmonically on a rigid slab, with imaginary modes and those under 50 cm⁻¹ raised to that, which understates the entropy of what is loosely bound. They leave out the layer's own vibrations and the entropy of its arrangements.", "°C": [200, 300, 400], "forward": {"rev-vdW-DF2_zero_point_change_to_the_top_eV": -0.19, "rev-vdW-DF2_prefactor_over_the_top_at_300_°C_per_s": "4.3e+12", "log10_rate_constant_per_s": {"rev-vdW-DF2": [11.0, 11.3, 11.6], "r²SCAN+rVV10": [11.2, 11.5, 11.8], "optB88-vdW": [8.9, 9.6, 10.1], "RPBE": [3.6, 5.2, 6.4], "range": [7.6, 6.3, 5.4], "range_without_RPBE": [2.3, 1.9, 1.7]}}, "backward": {"rev-vdW-DF2_zero_point_change_to_the_top_eV": -0.08, "rev-vdW-DF2_prefactor_over_the_top_at_300_°C_per_s": "1.1e+13", "log10_rate_constant_per_s": {"rev-vdW-DF2": [-9.7, -5.7, -2.9], "r²SCAN+rVV10": [-11.5, -7.2, -4.1], "optB88-vdW": [-10.4, -6.2, -3.3], "RPBE": [-11.3, -7.0, -3.9], "range": [1.8, 1.5, 1.2], "range_without_RPBE": [1.8, 1.5, 1.2]}}, "from_the_gas": {"about": "Of an ideal gas that is trapped at every collision, and then either leaves or takes this step, on 15 sites a nm². It assumes a free way to where the path begins, which may be a ready hole in the layer, so the real chance may be orders of magnitude lower.", "collisions_per_site_and_s_at_10_Pa": [14000.0, 13000.0, 12000.0], "log10_chance_per_collision_if_the_way_in_is_free": {"rev-vdW-DF2": [0.0, 0.0, 0.0], "r²SCAN+rVV10": [0.0, 0.0, 0.0], "optB88-vdW": [0.0, 0.0, 0.0], "RPBE": [-8.7, -7.7, -7.0], "range": [8.7, 7.7, 7.0], "range_without_RPBE": [0.0, 0.0, 0.0]}}}, "in_rev-vdW-DF2": {"apart": {"CH3OH*": "O to 2 Mo", "CH3O*": "O to 2 Mo", "H*": "H to 2 Mo"}, "along_the_path": {"before": {"eV_against_the_top_on_the_structures_mesh": -0.27, "parting_O5–H6_Å": 0.99, "bonded": "O to 2 Mo"}, "top": {"eV_against_the_top_on_the_structures_mesh": 0.0, "parting_O5–H6_Å": 1.22, "bonded": "O to 2 Mo"}, "after": {"eV_against_the_top_on_the_structures_mesh": -1.88, "parting_O5–H6_Å": 2.93, "bonded": "O to 2 Mo; H to 3 Mo"}}, "at_the_top": {"bonds_to_the_slab_Å": {"O5–Mo(s)": [2.23, 2.25]}, "own_bonds_Å": {"C1–H2": 1.1, "C1–H3": 1.1, "C1–H4": 1.1, "C1–O5": 1.45, "O5–H6": 1.22}, "bader_charge_e": -0.31, "bader_charges_e": {"C1": 0.44, "H2": 0.04, "H3": 0.04, "H4": 0.03, "O5": -1.1, "H6": 0.25}, "work_function_eV": {"the_layer_alone": 3.55, "with_it": 3.77}, "wavenumbers_cm-1": "1305i 84 93 147 192 295 302 461 929 1088 1118 1228 1404 1427 1439 2942 3024 3033", "to_the_nearest_spectators_Å": ["H6–H(l) 2.15", "C1–H(l) 2.77", "O5–O(l) 3.10"], "structure_Å": "C1 0.00 0.00 2.88; H2 0.85 0.51 3.35; H3 -0.12 -1.01 3.29; H4 -0.93 0.57 3.05; O5 0.24 -0.10 1.46; H6 -0.30 0.51 0.56; Mo(s) -0.46 -1.60 -0.06; Mo(s) 1.91 -0.06 -0.01; H(l) -1.05 2.20 1.65; H(l) 2.08 -1.80 2.57; O(l) -1.41 -2.73 1.48"}}, "notes": ["Some of the clean face's values are from a cell of another width."], "doubts": ["The barrier to getting through the layer from the gas has no estimate here, and may be what limits this step."], "run_times": ["a search for a fragment's layers with the learned potential PET-MAD (225 atoms): 10,186 s on 16 vCPUs (AMD EPYC).", "anneals by molecular dynamics, and relaxations with a learned potential, and not DFT (141 atoms): 88 s on one shared H100.", "relaxations with a learned potential, and not DFT (141 atoms): 3 s on one shared H100.", "rev-vdW-DF2 relaxation of a slab in our DFT code, 4 runs (141 atoms): 270 to 984 s each on 16 vCPUs (AMD EPYC).", "rev-vdW-DF2 single point on a slab in our DFT code, with a search for lower electronic states, 4 runs (141 to 147 atoms): 96 to 854 s each on 16 vCPUs (AMD EPYC, Intel Xeon).", "a search for a fragment's poses with the learned potential PET-MAD (105 atoms): 168 s on 16 vCPUs (Intel Xeon).", "a search for a step's saddles with the learned potential PET-MAD, 2 runs (105 to 147 atoms): 859 to 1,726 s each on 16 vCPUs (AMD EPYC).", "a search for a fragment's poses among spectators with the learned potential PET-MAD (147 atoms): 629 s on 16 vCPUs (AMD EPYC).", "rev-vdW-DF2 search for a saddle and its ends in our DFT code, with the learned potential PET-MAD choosing the steps (147 atoms): 3,757 s on 16 vCPUs (Intel Xeon).", "r²SCAN+rVV10 single point on a slab in our DFT code, with a search for lower electronic states, 2 runs (141 to 147 atoms): 347 to 402 s each on 16 vCPUs (AMD EPYC).", "optB88-vdW single point on a slab in our DFT code, with a search for lower electronic states, 2 runs (141 to 147 atoms): 182 to 267 s each on 16 vCPUs (AMD EPYC, Intel Xeon).", "RPBE single point on a slab in our DFT code, with a search for lower electronic states, 2 runs (141 to 147 atoms): 74 to 85 s each on 16 vCPUs (AMD EPYC).", "rev-vdW-DF2 force constants of an adsorbate by finite differences in our DFT code (147 atoms): 1,415 s on 16 vCPUs (AMD EPYC)."]}